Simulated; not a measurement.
{"kind": "the pinning of a ferroelectric domain wall by a point defect", "material": "AlN", "phase": "wurtzite (P6₃mc), whose non-polar parent has flat hexagonal layers. That phase is assumed, and needn't be the stable one, nor switch in practice", "condition": "on its own relaxed lattice", "wall": "180° wall on (11-20), the armchair inversion boundary", "defect": "a vacancy of Al paired with O in place of N, with a charge of −2", "site": "at (0.333, 0.667, 0) and (0.333, 0.667, −0.5) of the non-polar parent's cell", "method": "Plane-wave PAW DFT at 0 K, with no applied field and no zero-point energy, in our DFT code, whose builds are named with the runs below. The main method is r²SCAN+rVV10, on whose forces the structures were relaxed. The periodic cell has 240 sites and two walls, and is 23 Å long. Its vectors are held at the clean cell's, midway through a step. The defect repeats every 9.9 Å along the wall, one to 107 Å², and every energy is for that area. A uniform background balances its charge, with no correction. Its images make a charged sheet, whose field can attract a wall that is more polarisable than a domain. One wall was put at 6 places, 1.6 Å apart. At each, the defect began on its own site, wherever the switching had carried that, and its diffusion wasn't searched. Deep in a domain the defect lies 7.0 Å or more from either wall. Each time DFT relaxed it, the learned potential PET-MAD then relaxed 11 shaken copies, and DFT tried the lowest other forms that it found, and those from the wall's other places, if any. A wall's stated distance leaves out any slide or lean of under a fifth of a step. At its lowest place, the host's moves and any empty site count from a clean cell whose wall lies only about there, which can shift them by 0.1 Å or more. A climbing elastic band joins each place to the next. It began on the clean wall's path, and on another too where PET-MAD found a lower one from other orders of the moving rows. The wall was held flat, so that all the rows of atoms in one plane reverse together, and PET-MAD proposed the band's steps. A wall that moves row by row meets lower barriers. The values in r²SCAN, PBEsol, LDA and HSE06 are single points on the main method's structures, stretched to each one's own lattice, which tend to agree better than separate relaxations would. Our DFT code's energies are on a shifted 2×2×1 k-mesh, at a cutoff of 540 eV (510 in HSE06). Its search for lower electronic states was on for each of those points, which were closed shells, without spin.", "numerical_checks": "For 55 cases in AlN, GaN and ZnO, a cell of 1.5 or 2 times the area, with longer columns, changed 54 bindings by 0.012 eV on average (7% of their mean size, and 0.15 eV at most, though some under 0.04 eV rose by half or more), and one by 0.22 eV, or 46% (GaN's N vacancy with a charge of +3, which took another form in the wider cell). But the barrier through the defect, less the clean wall's, fell in 46 of the 47 that have one, on average by about 100% of its mean size, and in nine enough to change its sign. For three defects in PbTiO₃, at 2.25 times the area, those two changes were 27% and 87%. For six at HfO₂'s Pbca wall, at twice the area, they were 7% and 104%, and for a charged vacancy the second changed sign. At another of HfO₂'s (010) walls three bindings fell by 8 to 38%, most for a charged vacancy that had held the wall partway through a step. So barriers, and such bindings, hold only for the cell that is named. Other walls of fluorites, and the niobates, hadn't been compared so. In 16 cases VASP's bindings on the same structures differed by 4% on average. Three times as many shaken copies changed none of 15 defects in AlN, HfO₂ and PbTiO₃ by over 1 meV, but shakes can miss a lower form altogether. Only fluorites can have had such starts, and the method says if they did. ", "series": ["The 180° wall on (11-20), the armchair inversion boundary, in AlN, on its own relaxed lattice, with a defect at (0.333, 0.667, 0) and (0.333, 0.667, −0.5) of the non-polar parent's cell, in a supercell of 240 sites, changing the defect"], "lab_check": "No measured barrier or binding energy was found, nor any directly measured wall energy, so those are unchecked. The main method met five of six marks on walls' structure and gap, which were set beforehand. At GaN's (10-10) wall one domain's Ga layers lie 7.5 pm along c from the other's N layers, against a measured 8 ± 1 (7% less), and the wall expands by 4.7 pm, against 0 ± 4, which is the miss (1.7% of the planes' spacing; Labat et al., doi:10.1021/acsnano.5b03857). That plane is lower than (11-20), as is seen. The gap there is unchanged within 0.4%, where luminescence suggests a fall of 0.55% (arXiv:1607.04036). That met its mark only barely, so small changes of a gap shouldn't be trusted. In GaN with 31% Sc, the steps between facing columns are 2% larger for the metals, and 15% smaller for N, than those imaged in a film that its authors modelled at that share (arXiv:2312.08645).", "frame": "The wall lies in the xy plane, with the domain A above it and B below, and a step moves it upwards, so that B grows. From the non-polar parent, A's cations are shifted against its anions towards +x, and B's towards −x, and at a 90° wall both towards +z as well. A row is a line of atoms along x.", "meanings": "The binding energy is how far the lowest of the wall's places lies below the defect deep in the domain that it prefers. It's about zero or negative for a defect that repels the wall. The highest climb is the largest rise from any place to a later one as the wall passes, where steps beyond those calculated are taken to have the clean barrier.", "binding_energy_eV": {"r²SCAN+rVV10": 0.269, "r²SCAN": 0.249, "PBEsol": 0.27, "LDA": 0.284, "HSE06": 0.257}, "energy_deep_in_B_less_that_deep_in_A_eV": {"r²SCAN+rVV10": -0.87, "r²SCAN": -0.841, "PBEsol": -0.826, "LDA": -0.856, "HSE06": -0.843}, "clean_wall's_barrier_eV": {"r²SCAN+rVV10": 2.042, "r²SCAN": 2.048, "PBEsol": 1.873, "LDA": 1.946, "HSE06": 2.017}, "barrier_of_the_step_through_the_defect_upwards_and_downwards_eV": {"r²SCAN+rVV10": [0.896, 1.257], "r²SCAN": [0.924, 1.276], "PBEsol": [0.821, 1.155], "LDA": [0.834, 1.182], "HSE06": [0.914, 1.26]}, "highest_climb_to_pass_the_defect_upwards_and_downwards_eV": {"r²SCAN+rVV10": [2.311, 3.181], "r²SCAN": [2.297, 3.138], "PBEsol": [2.143, 2.981], "LDA": [2.229, 3.096], "HSE06": [2.274, 3.119]}, "agreement": "The methods agree on the sign of the defect's binding energy to the wall, and span 12% of the largest value. The methods agree on the sign of the barrier of the step through the defect, as the mean of its two directions, less the clean wall's, and span 8% of the largest value. The methods agree on the sign of the highest climb to pass the defect, in the harder direction, less the clean wall's barrier, and span 5% of the largest value.", "as_the_wall_passes": {"states": ["defect deep in A", "wall 3.9 Å below the pair's middle", "top of band 1", "wall 2.3 Å below the pair's middle", "top of band 2", "wall 0.8 Å below the pair's middle", "top of band 3", "wall 0.8 Å above the pair's middle", "top of band 4", "wall 2.3 Å above the pair's middle", "top of band 5", "wall 3.9 Å above the pair's middle", "defect deep in B"], "energies_eV": {"r²SCAN+rVV10": [0.0, -0.052, 2.041, 0.215, 0.987, -0.778, 0.118, -1.139, 0.692, -0.745, 1.129, -0.918, -0.87], "r²SCAN": [0.0, -0.053, 2.045, 0.22, 1.029, -0.738, 0.187, -1.09, 0.744, -0.71, 1.163, -0.89, -0.841], "PBEsol": [0.0, -0.041, 1.884, 0.195, 0.868, -0.762, 0.058, -1.096, 0.585, -0.712, 1.016, -0.865, -0.826], "LDA": [0.0, -0.042, 1.957, 0.201, 0.904, -0.791, 0.043, -1.139, 0.611, -0.74, 1.058, -0.896, -0.856], "HSE06": [0.0, -0.05, 2.019, 0.212, 0.993, -0.753, 0.16, -1.1, 0.707, -0.715, 1.134, -0.889, -0.843]}}, "in_r²SCAN+rVV10": {"clean_wall_energy_mJ_per_m2": 299, "single_domain": {"lattice_Å": {"a": 3.104, "c": 4.973}, "change_of_polarisation_as_the_wall_passes_by_Berry_phases_µC_per_cm2": 269.7}, "deep_in_A": {"a vacancy of Al": {"distances_of_the_nearest_counter_ions_from_the_empty_site_Å": [2.06, 2.09, 2.1, 2.34, 2.96]}, "O in place of N": {"distances_to_the_nearest_counter_ions_Å": [1.87, 1.87, 1.87, 2.66, 3.61], "Bader_charge": -1.77}, "from_the_first_part_to_the_second_Å": [-2.96, -0.01, 0.0], "furthest_move_of_a_host_atom": "Al, by 0.64 Å"}, "deep_in_B": {"a vacancy of Al": {"distances_of_the_nearest_counter_ions_from_the_empty_site_Å": [2.06, 2.09, 2.09, 2.13, 3.11]}, "O in place of N": {"distances_to_the_nearest_counter_ions_Å": [1.82, 1.82, 1.82, 2.83, 3.6], "Bader_charge": -1.76}, "from_the_first_part_to_the_second_Å": [-2.13, -0.01, 0.0], "furthest_move_of_a_host_atom": "N, by 0.20 Å"}, "at_the_lowest_of_the_wall's_places": {"a vacancy of Al": {"distances_of_the_nearest_counter_ions_from_the_empty_site_Å": [1.95, 2.04, 2.06, 2.16, 3.07]}, "O in place of N": {"distances_to_the_nearest_counter_ions_Å": [1.81, 1.82, 1.83, 2.82, 3.6], "Bader_charge": -1.76}, "from_the_first_part_to_the_second_Å": [-2.16, -0.06, 0.05], "furthest_move_of_a_host_atom": "N, by 0.19 Å"}}, "from_the_last_filled_level_to_the_first_empty_one_on_the_k-mesh_deep_in_A_deep_in_B_and_at_the_lowest_place_eV": {"about": "The charged sheet bends the bands across this cell, which can narrow these by 1 eV or more, and in a squat cell its images can widen them. So they're neither the crystal's gap nor a lone defect's level.", "r²SCAN+rVV10": [3.63, 3.54, 3.62], "HSE06": [4.4, 4.31, 4.39], "with_the_walls_and_no_defect": {"r²SCAN+rVV10": 5.43, "HSE06": 6.19}}, "structure_in_r²SCAN+rVV10": {"about": "The atoms within 3.9 Å of the first-named part of the defect at the lowest of the wall's places, in Å from it.", "atoms": ["N 0.495 1.889 0.027", "N 0.114 -1.005 1.774", "N 0.600 -1.022 -1.688", "O -2.161 -0.060 0.051", "Al -1.662 -0.923 1.584", "Al 2.327 1.695 -0.007", "Al -2.390 1.734 0.014", "Al 2.387 -0.924 -1.503", "Al -0.015 2.638 -1.502", "Al -2.470 -0.935 -1.510", "Al -0.003 -0.038 -3.043", "N 3.071 -0.009 -0.018", "Al 0.000 -2.692 -1.513", "Al 0.646 2.679 1.630", "Al 0.673 -2.688 1.640", "Al 0.687 -0.028 3.150", "N 0.574 1.769 -3.098", "Al 3.100 -0.930 1.609", "N -1.921 -0.019 -3.065", "N -1.918 2.652 -1.544", "N -1.910 -2.719 -1.515", "N 0.097 1.772 3.204", "N 0.570 -3.644 0.007"]}, "notes_on_the_results": {"doubts": ["Deep in A the defect shifted 1 of the rows beside it by over a third of a reversal."]}, "run_times": ["r²SCAN+rVV10 relaxation of the unit cell in our DFT code, with starts or steps proposed by the learned potential PET-MAD, and its Berry phases (4 atoms): 26 s on 8 vCPUs (AMD EPYC).", "r²SCAN+rVV10 relaxations and elastic bands of a clean wall in our DFT code, with starts or steps proposed by the learned potential PET-MAD (60 atoms): 322 s on 8 vCPUs (AMD EPYC).", "r²SCAN+rVV10 single points in our DFT code, with a search for lower electronic states (60 atoms): 61 s on 8 vCPUs (AMD EPYC).", "r²SCAN+rVV10 relaxations and elastic bands of the clean wall in the defect's cell, in our DFT code, with starts or steps proposed by the learned potential PET-MAD (240 atoms): 3,493 s on 16 vCPUs (AMD EPYC).", "r²SCAN+rVV10 relaxations of the defect with the wall at one place, in our DFT code, with starts or steps proposed by the learned potential PET-MAD, 8 runs (239 atoms): 230 to 371 s each on 16 vCPUs (AMD EPYC 9755, Intel Xeon 6975P-C, Intel Xeon Platinum 8259CL, Intel Xeon Platinum 8375C, Intel Xeon Platinum 8488C).", "r²SCAN+rVV10 relaxations in our DFT code, where the defect's forms at the wall's places differed, from each other's: 11 s on 16 vCPUs (Intel Xeon).", "r²SCAN+rVV10 elastic bands of one step of the wall, in our DFT code, with starts or steps proposed by the learned potential PET-MAD, 5 runs (239 atoms): 1,437 to 5,805 s each on 16 vCPUs (AMD EPYC, Intel Xeon).", "r²SCAN+rVV10 single points in our DFT code, with a search for lower electronic states, 2 runs (239 to 240 atoms): 378 to 437 s each on 16 vCPUs (AMD EPYC).", "r²SCAN relaxation of the unit cell in our DFT code, with starts or steps proposed by the learned potential PET-MAD, and its Berry phases (4 atoms): 22 s on 8 vCPUs (AMD EPYC).", "r²SCAN single points in our DFT code, with a search for lower electronic states, 2 runs (239 to 240 atoms): 807 to 813 s each on 16 vCPUs (Intel Xeon).", "PBEsol relaxation of the unit cell in our DFT code, with starts or steps proposed by the learned potential PET-MAD, and its Berry phases (4 atoms): 20 s on 8 vCPUs (AMD EPYC).", "PBEsol single points in our DFT code, with a search for lower electronic states, 2 runs (239 to 240 atoms): 165 to 625 s each on 16 vCPUs (AMD EPYC, Intel Xeon).", "LDA relaxation of the unit cell in our DFT code, with starts or steps proposed by the learned potential PET-MAD, and its Berry phases (4 atoms): 17 s on 8 vCPUs (AMD EPYC).", "LDA single points in our DFT code, with a search for lower electronic states, 2 runs (239 to 240 atoms): 189 to 453 s each on 16 vCPUs (AMD EPYC, Intel Xeon).", "HSE06 relaxation of the unit cell in our DFT code, with starts or steps proposed by the learned potential PET-MAD (4 atoms): 19 s on 8 vCPUs (AMD EPYC).", "HSE06 single points in our DFT code, with a search for lower electronic states (240 atoms): 85 s on one H200.", "HSE06 single points in our DFT code, with a search for lower electronic states (239 atoms): 12,458 s on 16 vCPUs (Intel Xeon)."]}